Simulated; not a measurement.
{"formula": "LaInS3", "space_group": "Pnma", "property": "point defect", "of": {"defect": "Sn on In's site"}, "method": {"name": "DD-RSH-CAM supercell at one k-point, with the atoms held where r²SCAN left them after a search in PBEsol, and corrected for its size", "program": "VASP 6.6.1, with our DFT code for the band gap and the permittivities, and pydefect 0.10.1 for the correction", "known_error": "Seventeen donors' levels were 0.19 eV from measured ones on average, but the six deeper than 0.1 eV were 0.4 off and the worst 1.7."}, "notes": ["Charges from +1 to −1 were calculated, in a supercell of 80 atoms whose images lie 11.4 Å apart. There, at one mean-value k-point, away from Γ, VASP relaxed eleven defect structures with PBEsol, and then, with r²SCAN, the best at each charge that the defect held. A relaxation stops, often at its first step in the second functional, once it is predicted to gain under 4 meV more in the first or 8 meV in the second, and that gain is counted. One that runs out of steps may have up to 50 meV left. The size correction (after Kumagai and Oba) uses a static permittivity of 24 to 25 by axis.", "VASP then ran DD-RSH-CAM on four of the defect's structures and on the perfect cell, with the atoms held. Those are the states that were stable in r²SCAN or might become so, and the hybrid hasn't tested any other charge. The valence-band top is the perfect cell's highest level, moved by r²SCAN's step from its k-point to the true top, and the gap of 2.0 eV is DD-RSH-CAM's by our DFT code. DD-RSH-CAM's share of exact exchange falls from 100% at short range to 12% at long range, which is the inverse of the crystal's electronic permittivity, and is half way between at 0.4 Å.", "Only the nearest neighbours are listed, so longer bonds may be left out.", "The remaining notes are on the crystal's structure and ground state.", "The gap in r²SCAN is typically 20 to 30% too narrow, by our tests."], "caution": "Some of these results are doubtful; see the notes after them.", "structure": {"cell": {"a": 8.061, "b": 4.034, "c": 13.656}, "sites": [["La", "4c", 0.0942, 0.25, 0.1692], ["In", "4c", 0.3387, 0.25, 0.9414], ["S", "4c", 0.1824, 0.25, 0.783], ["S", "4c", 0.3491, 0.25, 0.5118], ["S", "4c", 0.4756, 0.25, 0.1151]], "relaxed_in": "r²SCAN", "starting_structure": "a calculated one from the Open Quantum Materials Database"}, "values": {"host_band_gap_eV": 1.96, "stable_charges": [1, -1], "further_charges_may_be_stable": true, "transition_levels": [{"charges": "+1/-1", "above_valence_band_eV": 1.58, "below_conduction_band_eV": 0.38}]}, "ground_state": {"method": "r²SCAN", "program": "our DFT code", "energy_above_hull_meV_per_atom": 20, "magnetic_order": "none"}, "notes_on_the_results": {"notes": ["As the Fermi level rises through the gap, the defect's charge goes from +1 to −1. (+1/−1) lies 1.58 eV above the valence-band top and 0.38 eV below the conduction-band bottom. It takes more than one electron at once, but there the charge 0 lies 0.02 eV higher, so near that a negative U isn't shown.", "Counting from the valence-band top, the study from r²SCAN's energies, in HSE06's gap of 1.8 eV, has (+1/0) at 1.32 eV; (0/−1) unsettled at 1.61 eV. That puts (+1/0) 0.47 eV below HSE06's conduction-band bottom. That study's energy at a charge of 0 isn't plain r²SCAN's, whose self-interaction tends to spread a carrier. The trapped electron's energy is taken from its orbital, as calculated in the same structure without that carrier. Not all of that study's levels are settled.", "At a charge of +1, it has 6 S at 2.46 to 2.64 Å, where In had 6 S at 2.50 to 2.70 Å. At a charge of −1, it has 6 S at 2.60 to 2.84 Å, where In had 6 S at 2.50 to 2.70 Å.", "With self-interaction taken out, the study in r²SCAN traps an electron 0.47 eV from the conduction-band bottom, at a charge of 0. Methods can differ by half an eV or more on such a carrier, even on one structure.", "Much of the conduction-band bottom lies on La, whose 4f levels r²SCAN misplaces, so the defect's levels are less sure than usual."]}, "run_times": {"this_property": ["Our DFT code, r²SCAN DFPT permittivity and Born charges with their ground state (20 atoms, 36 k-points, further k-points of its own for the field's response): 46 s on 16 vCPUs (AMD EPYC).", "Our DFT code, RPA@r²SCAN dielectric matrix at one q-point with its ground state (20 atoms, 2 k-points, 1,852 empty bands, 150 eV screening cutoff): 69 s on 16 vCPUs (AMD EPYC).", "Our DFT code, DD-RSH-CAM single point (20 atoms, 32 k-points): 1.9 min on 32 vCPUs (AMD EPYC).", "Our DFT code, DD-RSH-CAM's screened stand-in single point with band energies (20 atoms, 32 k-points, bands at 2 k-points): 3.1 min on 32 vCPUs (Intel Xeon).", "Our DFT code, r²SCAN single point (20 atoms, 24 k-points): 8 s on 4 vCPUs (AMD EPYC 9R45).", "Our DFT code, HSE06 single point with band energies (20 atoms, 32 k-points, bands at 2 k-points): 3.7 min on 32 vCPUs (Intel Xeon).", "Our DFT code, r²SCAN single point with band energies (20 atoms, 48 k-points, bands at 4 k-points): 32 s on 4 vCPUs (Intel Xeon Platinum 8488C).", "Our DFT code, r²SCAN DFPT Γ-point phonons, permittivity and Born charges with their ground state (20 atoms, 36 k-points, further k-points of its own for the field's response): 98 s on 16 vCPUs (AMD EPYC).", "pydefect, finite-size charge corrections, 18 runs: 2 to 4 s each on 4 vCPUs, summing to 46 s.", "Its runs, timed or not, include those on the perfect crystal, and the semilocal search for the defect's structures."]}}